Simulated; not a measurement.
{"formula": "BiInSe", "space_group": "Pnma", "property": "vacancy", "of": {"defect": "Se vacancy", "charge": 0}, "method": {"name": "r²SCAN+rVV10 supercell, relaxed in a fixed cell", "program": "dft", "known_error": "In 25 pure metals the vacancy's energy was 0.3 eV from the measured one on average and up to 1.1 eV off, and five vacancies other than O's in compounds with a gap were 0.2 to 1.1 eV too low; no alloy or metallic compound was checked, and of magnetic compounds only two oxides, whose O vacancies were 0.3 and 0.9 eV too high."}, "notes": ["It is in a supercell of 72 atoms that repeats every 10.1 Å.", "In the compound the chemical potential of Se is at most its element's, and wherever it is lower, the vacancy costs less by as much.", "Only the neutral defect was calculated, though in a crystal with a gap a charged one may cost less.", "The values leave out spin–orbit coupling.", "The remaining notes are on the crystal's structure and ground state.", "The ground state's two gaps alone don't show whether spin–orbit coupling has inverted the bands.", "Without spin–orbit coupling, the gap in r²SCAN+rVV10 of a compound of Pb, Bi or Po can be far wider than the real one, as it is in PbTe and Bi₂Te₃.", "With spin–orbit coupling a gap in r²SCAN+rVV10 is usually too narrow, unless the bands are inverted, so it needn't be nearer the real one than the gap without."], "values": {"formation_energy_with_its_atom_put_in_its_element_eV": 2.54, "the_same_with_no_atom_moved_eV": 3.13, "element_as": "trigonal Se (space group P3_121)", "change_of_net_moment_muB": 0.0}, "structure": {"cell": {"a": 17.148, "b": 4.23, "c": 5.072}, "sites": [["Bi", "4c", 0.0339, 0.25, 0.1787], ["In", "4c", 0.1736, 0.25, 0.8631], ["Se", "4c", 0.3196, 0.25, 0.0341]], "relaxed_in": "r²SCAN+rVV10", "starting_structure": "a guess, made by putting other elements into another crystal's structure, and relaxing or resizing it with learned potentials"}, "ground_state": {"method": "r²SCAN+rVV10", "program": "dft", "energy_above_hull_meV_per_atom": 0, "magnetic_order": "none"}, "notes_on_the_results": {"notes": ["Relaxing moves the nearest atoms: 3 In by 0.43 Å inwards on average. The distances that shorten by 0.4 Å or more, to under 3.6 Å, are 2 In–In from 4.22 to 3.35 Å.", "The crystal's gap in r²SCAN+rVV10 is 0.84 eV, and the vacancy leaves no level deep in it, and no free electrons or holes. Its filled levels lie in the valence band or near it, so any electrons that it frees lie that low, which doesn't rule out a deep donor.", "A learned potential (PET-OMat) gave DFT its first guess, and found no other low minimum by pushing the atoms around this vacancy. From the undistorted crystal, DFT reached the same energy."]}, "run_times": {"this_property": ["The learned potential PET-OMat, relaxations of a supercell with a vacancy (71 atoms, 1 defect position): 45 s on 16 vCPUs (AMD EPYC).", "r²SCAN+rVV10 relaxation in a fixed cell, 3 runs (8 k-points): from 69 s (71 atoms, 5 steps) to 3.3 min (71 atoms, 9 steps) on 16 vCPUs (Intel Xeon), summing to 7.5 min.", "r²SCAN+rVV10 single point, 6 runs (71 atoms): from 92 s (8 k-points) to 4.3 min (24 k-points) on 16 vCPUs (Intel Xeon), summing to 16 min.", "r²SCAN+rVV10 single point, 2 runs (12 atoms): 19 s (48 k-points) and 39 s (144 k-points) on 4 vCPUs (Intel Xeon).", "Together these used 6.5 vCPU-hours.", "Its runs, timed or not, include those on the perfect crystal, but not any shared ones behind its element's energy."]}}